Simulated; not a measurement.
{"material": "amorphous Al₇₂Si₂₈ oxynitride with 40% N", "family": "silicate glasses and oxynitrides", "design": {"base": "Al", "second": "Si", "second_percent": 28, "third": null, "third_percent": 0, "fourth": null, "fourth_percent": 0, "nitrogen": 40}, "nominal_atomic_percent": {"Al": 30.42, "N": 23.1, "O": 34.65, "Si": 11.83}, "method": "The learned potential PET-MAD-S 1.6 cooled 6 melts of about 101 atoms (starting temperature 3500 to 4300 K) at 76 to 94 K/ps, with its pressure corrected to DFT's, to 45% of their starting temperature, and then to 300 K in a few ps. r²SCAN+rVV10 then relaxed each glass's atoms and volume at 0 K. Springs kept the hot anions from pairing. So fast a quench leaves more disorder than a real glass has, and the composition may really crystallise or unmix. VASP then calculated the cells in r²SCAN+rVV10 at one k-point, without spin. A learned potential proposes how the ions follow a strain or a field, and directions in which it slides are pinned. That can leave one cell's modulus a fifth too high. The moduli are Voigt's averages, an upper bound. Neighbours are counted within 1.32 times the cation's usual distance to its three nearest anions, and their means are over the cations. The mean bond length averages each kind of bond's median. The formation energy is from the elements' crystals and molecules, with no correction. The electrons' responses are plain r²SCAN's. The spectrum is of independent electrons on a finer mesh, with the empty bands raised by HSE06's shift. Tauc's line is fitted where α is 30,000 to 200,000 per cm, and no gap is given where it ends well below the cells' lowest transitions. The index is at 633 nm, from ε∞ in a finite field, with that spectrum's dispersion.", "check_against_measurements": {"summary": "Against measurements on dense films and bulk glasses of oxides and oxynitrides, this method's mean error, and its root-mean-square error in a change, were: density 1% low and 5% (45 cases); Young's modulus 18% low and 21% (29 cases); index 1% high and 3% (34 cases); dielectric constant κ 3% low and 37% (76 cases); Tauc gap 13% low and 23% (31 cases, and 1 with no value). Over amorphous materials of all sorts, they were 1% high and 2% for 50 bond lengths, and 1% high and 13% for 53 coordination numbers. No formation energy or thermal conductivity was compared.", "properties": {"density": {"bar": "met", "least_change_taken_as_resolved": "12%"}, "Young's modulus": {"bar": "missed, with an error in a change of 21% (23% among films), against a bar of 11% and 64% for predicting no change", "least_change_taken_as_resolved": "26%"}, "refractive index": {"bar": "missed, with an error in a change of 4.1% among films, against a bar of 3.5% and 19% for predicting no change", "least_change_taken_as_resolved": "7%"}, "dielectric constant κ": {"bar": "missed, with an error in a change of 37% (45% among films), against a bar of 15% and 90% for predicting no change", "least_change_taken_as_resolved": "45%"}, "Tauc gap": {"bar": "missed, with an error in a change of 23%, against a bar of 9% and 39% for predicting no change", "least_change_taken_as_resolved": "26%"}, "mean bond length": {"bar": "missed, with an error in a change of 2.7% among films, against a bar of 2% and 22% for predicting no change", "least_change_taken_as_resolved": "4%"}, "mean coordination number": {"bar": "missed, with an error in a change of 13% (15% among films), against a bar of 10% and 69% for predicting no change", "least_change_taken_as_resolved": "17%"}}}, "density_g_per_cm3": {"mean": 3.063, "standard_error": 0.031, "cells": 6}, "youngs_modulus_gpa": {"mean": 189.652, "standard_error": 5.521, "cells": 6}, "refractive_index": {"mean": 1.821, "standard_error": 0.007, "cells": 4}, "static_dielectric_constant": {"mean": 8.324, "standard_error": 0.296, "cells": 4}, "tauc_gap_ev": {"mean": 4.865, "standard_error": 0.048, "cells": 4}, "mean_coordination": {"mean": 4.261, "standard_error": 0.042, "cells": 6}, "mean_bond_length_angstrom": {"mean": 1.807, "standard_error": 0.005, "cells": 6}, "formation_energy_ev_per_atom": {"mean": -2.326, "standard_error": 0.011, "cells": 6}, "neighbours": {"Al": {"N": {"number": 1.838, "median_distance_angstrom": 1.883}, "O": {"number": 2.524, "median_distance_angstrom": 1.826}}, "N": {"Al": {"number": 2.411, "median_distance_angstrom": 1.883}, "Si": {"number": 1.099, "median_distance_angstrom": 1.713}}, "O": {"Al": {"number": 2.224, "median_distance_angstrom": 1.826}, "Si": {"number": 0.633, "median_distance_angstrom": 1.656}}, "Si": {"N": {"number": 2.153, "median_distance_angstrom": 1.713}, "O": {"number": 1.847, "median_distance_angstrom": 1.656}}}, "spectrum": {"note": "Near and below the gap it includes the defect states that so fast a quench leaves.", "photon_energy_ev": [3.9, 4.4, 4.9, 5.4, 5.9, 6.4, 6.9, 7.4, 7.9], "epsilon_2": [0.011, 0.026, 0.057, 0.128, 0.298, 0.571, 0.877, 1.347, 1.789]}, "notes_on_the_results": {"remarks": ["HSE06's highest filled and lowest empty levels at Γ, which may be a defect's, lie 4.24, 4.43, 3.93, 3.91 eV apart in the cells. It puts the six levels on each side of the gap 0.90 eV further apart, on average, than r²SCAN does.", "Tauc's line is fitted to the cells' mean r²SCAN spectrum of independent electrons, raised by that much, where α is 30,000 to 200,000 cm⁻¹. α first reaches 10,000 cm⁻¹ at 5.15 eV and 100,000 cm⁻¹ at 6.55 eV.", "The cells' own indices are 1.831, 1.821, 1.829, 1.802, and those cells' mean density is 3.041 g/cm³."]}, "run_times": ["melt and quench on the learned potential PET-MAD-S 1.6, 6 runs (97 to 104 atoms): 3,228 to 9,277 s each on 4 vCPUs (AMD EPYC, Intel Xeon).", "r²SCAN+rVV10 relaxation in VASP, 6 runs (97 to 104 atoms): 184 to 327 s each on 16 vCPUs (AMD EPYC, Intel Xeon).", "r²SCAN response to a field in VASP, 4 runs (97 to 104 atoms): 368 to 654 s each on 16 vCPUs (AMD EPYC, Intel Xeon).", "r²SCAN+rVV10 force constants in VASP, 4 runs (97 to 104 atoms): 437 to 658 s each on 16 vCPUs (AMD EPYC, Intel Xeon).", "r²SCAN+rVV10 elastic constants in VASP, 6 runs (97 to 104 atoms): 466 to 852 s each on 16 vCPUs (AMD EPYC, Intel Xeon).", "HSE06 levels in VASP, 4 runs (97 to 104 atoms): 67 to 130 s each on 16 vCPUs (AMD EPYC, Intel Xeon).", "r²SCAN optical spectrum in VASP, 4 runs (97 to 104 atoms): 344 to 701 s each on 16 vCPUs (AMD EPYC)."]}